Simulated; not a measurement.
{"title": "Ge in place of Si, by its depth in Br-covered Si(001)-2×1", "sort": "surface segregation", "process": "epitaxy on Si from the vapour, or its doping, pretreatment or contamination", "equation": "Ge (deep) + Si (shallow) → Ge (shallow) + Si (deep)", "surface": "Br-covered Si(001)-2×1: rows of dimers, eight to a cell. Each dangling bond bears Br.", "series": [{"series": "surface segregation, as the cover changes (dopant: Ge; crystal: Si; face: (001)-2×1)", "what_changes": "the cover", "here": "Br"}, {"series": "surface segregation, as the dopant changes (crystal: Si; face: (001)-2×1; cover: Br)", "what_changes": "the dopant", "here": "Ge"}], "method": {"slab": "The slab has 14 atomic layers, and was built at the bulk's r²SCAN+rVV10 lattice constants. Its lowest two layers are held, as is the underside's ending of H. The top's reconstruction and cover were chosen, and weren't tested against others. The dopant was relaxed from the lattice's sites. No other form, such as an interstitial, was searched for. For this record DFT relaxed all but the 64 held atoms of the slab's 272 (GeSi₂₂₃H₃₂Br₁₆), in a periodic cell of 15.37 by 15.37 Å at 90° (2.36 nm²) that is 32.5 Å high.", "dft": "Plane-wave PAW DFT in our DFT code, with a cutoff of 510 eV (around which the plane waves fade out), the single k-point (0.25, 0.25), Gaussian smearing of 0.02 eV and a dipole correction. Structures were converged on r²SCAN+rVV10's own forces, to 0.03 eV/Å unless a doubt says otherwise, by our optimiser, in which a learned potential only chooses the next point. Each energy is then a single point with a search for lower electronic states, magnetic ones included. The values in HSE06-D3(BJ), rev-vdW-DF2, RPBE and ωB97M-V are such single points on r²SCAN+rVV10's structures, and not those methods' own minima or saddles. RPBE has no dispersion term, so can put a state that dispersion binds, as it does a large adsorbed molecule, far too high.", "search": "Each slab was relaxed by DFT from the built lattice, with no search for rebuilt forms, so a lower form may exist."}, "known_errors": ["This sort of step missed our check against measurements. Against 6 measured segregation enthalpies on Si(001) and Ge(001), r²SCAN+rVV10 was off by 0.29 eV on average (53% of their mean size), and too low in 4. On the same structures the error was 0.30 eV (53%) in HSE06-D3(BJ), 0.26 eV (47%) in rev-vdW-DF2, 0.28 eV (51%) in RPBE. Of 9 differences over 0.3 eV between those cases, r²SCAN+rVV10 had the right sign in 8, and was off by 0.39 eV (72%) on average. The references are all one laboratory's, from growth that may not have reached equilibrium, and no compound was checked.", "On our structures, mostly of non-metals, VASP's single points repeated 133 of r²SCAN+rVV10's barriers to 0.008 eV on average (1% of their mean size), and 159 reaction energies to 0.012 eV (1%). A finer k-mesh moved such values by under 0.01 eV on average (under 1%), and by 0.17 eV at most.", "Segregation energies can depend more on the k-mesh than that average, where the dopant gives a carrier. A dopant can also give its carrier to the surface's own states, and its energy then needn't have levelled off by the deep reference's layer.", "Energies are electronic ones, extrapolated to no smearing, with no zero-point, thermal or entropy terms and no spin–orbit coupling. They hold for this slab and coverage, and the slab's size wasn't varied for this case."], "values": [{"quantity": "segregation energy to the top atomic layer", "definition": "The neutral slab's energy with the Ge atom there, less that with it in the ninth atomic layer, so it's negative where the shallower site is favoured. There is one Ge atom to 236 Å² of the face, so neither state is the dilute bulk's. In a covered site the Ge atom starts bonded to that site's Br.", "eV": {"r²SCAN+rVV10": 0.2, "HSE06-D3(BJ)": 0.19, "rev-vdW-DF2": 0.16, "RPBE": 0.15, "ωB97M-V": 0.25}, "agreement": "The slab's 4 methods with dispersion agree on the sign, and span 0.09 eV, or 45% of r²SCAN+rVV10's value. RPBE, without dispersion, has the same sign as r²SCAN+rVV10."}, {"quantity": "segregation energy to the second atomic layer", "definition": "As for the value before, at this site.", "eV": {"r²SCAN+rVV10": -0.03, "HSE06-D3(BJ)": -0.03, "rev-vdW-DF2": -0.03, "RPBE": -0.02, "ωB97M-V": -0.03}, "agreement": "The slab's 4 methods with dispersion agree on the sign, and span 0.00 eV."}, {"quantity": "segregation energy to the third atomic layer (between the dimer rows)", "definition": "As for the value before, at this site.", "eV": {"r²SCAN+rVV10": -0.02, "HSE06-D3(BJ)": -0.03, "rev-vdW-DF2": -0.03, "RPBE": -0.03, "ωB97M-V": -0.03}, "agreement": "The slab's 4 methods with dispersion agree on the sign, and span 0.01 eV."}, {"quantity": "segregation energy to the third atomic layer (under a dimer row)", "definition": "As for the value before, at this site.", "eV": {"r²SCAN+rVV10": 0.02, "HSE06-D3(BJ)": 0.03, "rev-vdW-DF2": 0.01, "RPBE": 0.02, "ωB97M-V": 0.02}, "agreement": "The slab's 4 methods with dispersion agree on the sign, and span 0.02 eV."}, {"quantity": "segregation energy to the fourth atomic layer (between the dimer rows)", "definition": "As for the value before, at this site.", "eV": {"r²SCAN+rVV10": -0.03, "HSE06-D3(BJ)": -0.03, "rev-vdW-DF2": -0.04, "RPBE": -0.04, "ωB97M-V": -0.03}, "agreement": "The slab's 4 methods with dispersion agree on the sign, and span 0.01 eV."}, {"quantity": "segregation energy to the fourth atomic layer (under a dimer row)", "definition": "As for the value before, at this site.", "eV": {"r²SCAN+rVV10": 0.03, "HSE06-D3(BJ)": 0.04, "rev-vdW-DF2": 0.03, "RPBE": 0.04, "ωB97M-V": 0.03}, "agreement": "The slab's 4 methods with dispersion agree on the sign, and span 0.01 eV."}, {"quantity": "segregation energy to the sixth atomic layer", "definition": "As for the value before, at this site.", "eV": {"r²SCAN+rVV10": 0.0, "HSE06-D3(BJ)": 0.0, "rev-vdW-DF2": 0.0, "RPBE": 0.0, "ωB97M-V": 0.0}, "agreement": "The slab's 4 methods with dispersion span 0.00 eV."}], "states": {"about": "All of these are r²SCAN+rVV10's, unless a key names another method. An atom's number is its place in the cell, and a bonded neighbour is any atom within about 1.3 times the sum of the covalent radii, which at a saddle can be a mere contact. Bader's charges are left out where their basins were doubtful, and on a slab with covalent bonds between like atoms, where their signs can mislead. Löwdin's are on another scale, and are too positive by the electrons that their orbitals miss, as their mean shows. A slab's gap and edges are those of the whole thin slab at its k-points, surface states and underside included, so they aren't the material's own. Those points omit Γ, so they can overstate even the slab's gap, and serve only to compare states. The dipole is the whole cell's, and is positive where its positive end is on top.", "each": [{"state": "Ge in the top atomic layer", "formula": "GeSi₂₂₃H₃₂Br₁₆", "forms_relaxed_by_dft": 1, "bonded_neighbours_Å": {"Ge11": "Br271 2.32, Si23 2.40, Si27 2.40, Si12 2.45"}, "loewdin_charges_e": {"Ge11": 0.17, "mean of all atoms": 0.04}, "gap_eV": {"r²SCAN+rVV10": 1.3, "HSE06-D3(BJ)": 1.72}, "band_edges_from_the_vacuum_eV": {"r²SCAN+rVV10": {"highest_filled": -5.86, "lowest_empty": -4.56}, "HSE06-D3(BJ)": {"highest_filled": -6.15, "lowest_empty": -4.43}}, "dipole_e_Å": -0.92, "positions_Å": "Ge11 8.41 7.69 24.50; Si12 10.87 7.69 24.50; Si23 7.77 5.73 23.27; Si27 7.77 9.64 23.27; Br271 7.68 7.69 26.70"}, {"state": "Ge in the second atomic layer", "formula": "GeSi₂₂₃H₃₂Br₁₆", "forms_relaxed_by_dft": 1, "bonded_neighbours_Å": {"Ge23": "Si11 2.39, Si7 2.39, Si38 2.40, Si39 2.40"}, "loewdin_charges_e": {"Ge23": -0.11, "mean of all atoms": 0.04}, "gap_eV": {"r²SCAN+rVV10": 1.3, "HSE06-D3(BJ)": 1.72}, "band_edges_from_the_vacuum_eV": {"r²SCAN+rVV10": {"highest_filled": -5.83, "lowest_empty": -4.52}, "HSE06-D3(BJ)": {"highest_filled": -6.12, "lowest_empty": -4.4}}, "dipole_e_Å": -0.88, "positions_Å": "Si7 8.42 3.81 24.52; Si11 8.42 7.72 24.52; Ge23 7.77 5.77 23.30; Si38 5.74 5.77 22.02; Si39 9.62 5.77 21.78"}, {"state": "Ge in the third atomic layer (between the dimer rows)", "formula": "GeSi₂₂₃H₃₂Br₁₆", "forms_relaxed_by_dft": 1, "bonded_neighbours_Å": {"Ge38": "Si23 2.40, Si22 2.40, Si58 2.41, Si54 2.41"}, "loewdin_charges_e": {"Ge38": -0.06, "mean of all atoms": 0.04}, "gap_eV": {"r²SCAN+rVV10": 1.3, "HSE06-D3(BJ)": 1.72}, "band_edges_from_the_vacuum_eV": {"r²SCAN+rVV10": {"highest_filled": -5.83, "lowest_empty": -4.53}, "HSE06-D3(BJ)": {"highest_filled": -6.12, "lowest_empty": -4.4}}, "dipole_e_Å": -0.88, "positions_Å": "Si22 3.72 5.77 23.30; Si23 7.81 5.77 23.30; Ge38 5.77 5.77 22.05; Si54 5.77 3.82 20.63; Si58 5.77 7.71 20.63"}, {"state": "Ge in the third atomic layer (under a dimer row)", "formula": "GeSi₂₂₃H₃₂Br₁₆", "forms_relaxed_by_dft": 1, "bonded_neighbours_Å": {"Ge39": "Si55 2.37, Si59 2.37, Si24 2.40, Si23 2.40"}, "loewdin_charges_e": {"Ge39": -0.09, "mean of all atoms": 0.04}, "gap_eV": {"r²SCAN+rVV10": 1.3, "HSE06-D3(BJ)": 1.72}, "band_edges_from_the_vacuum_eV": {"r²SCAN+rVV10": {"highest_filled": -5.83, "lowest_empty": -4.53}, "HSE06-D3(BJ)": {"highest_filled": -6.13, "lowest_empty": -4.4}}, "dipole_e_Å": -0.89, "positions_Å": "Si23 7.76 5.77 23.31; Si24 11.46 5.77 23.31; Ge39 9.61 5.77 21.79; Si55 9.61 3.81 20.44; Si59 9.61 7.72 20.44"}, {"state": "Ge in the fourth atomic layer (between the dimer rows)", "formula": "GeSi₂₂₃H₃₂Br₁₆", "forms_relaxed_by_dft": 1, "bonded_neighbours_Å": {"Ge58": "Si75 2.41, Si74 2.41, Si38 2.41, Si42 2.41"}, "loewdin_charges_e": {"Ge58": -0.07, "mean of all atoms": 0.04}, "gap_eV": {"r²SCAN+rVV10": 1.3, "HSE06-D3(BJ)": 1.72}, "band_edges_from_the_vacuum_eV": {"r²SCAN+rVV10": {"highest_filled": -5.83, "lowest_empty": -4.53}, "HSE06-D3(BJ)": {"highest_filled": -6.12, "lowest_empty": -4.4}}, "dipole_e_Å": -0.88, "positions_Å": "Si38 5.77 5.74 22.07; Si42 5.77 9.64 22.07; Ge58 5.77 7.69 20.65; Si74 3.86 7.69 19.18; Si75 7.67 7.69 19.18"}, {"state": "Ge in the fourth atomic layer (under a dimer row)", "formula": "GeSi₂₂₃H₃₂Br₁₆", "forms_relaxed_by_dft": 1, "bonded_neighbours_Å": {"Ge59": "Si43 2.37, Si39 2.37, Si76 2.37, Si75 2.37"}, "loewdin_charges_e": {"Ge59": -0.08, "mean of all atoms": 0.04}, "gap_eV": {"r²SCAN+rVV10": 1.3, "HSE06-D3(BJ)": 1.72}, "band_edges_from_the_vacuum_eV": {"r²SCAN+rVV10": {"highest_filled": -5.83, "lowest_empty": -4.53}, "HSE06-D3(BJ)": {"highest_filled": -6.13, "lowest_empty": -4.41}}, "dipole_e_Å": -0.88, "positions_Å": "Si39 9.61 5.74 21.81; Si43 9.61 9.64 21.81; Ge59 9.61 7.69 20.46; Si75 7.61 7.69 19.18; Si76 11.61 7.69 19.18"}, {"state": "Ge in the sixth atomic layer", "formula": "GeSi₂₂₃H₃₂Br₁₆", "forms_relaxed_by_dft": 1, "bonded_neighbours_Å": {"Ge87": "Si102 2.38, Si75 2.39, Si71 2.39, Si103 2.40"}, "loewdin_charges_e": {"Ge87": -0.08, "mean of all atoms": 0.04}, "gap_eV": {"r²SCAN+rVV10": 1.3, "HSE06-D3(BJ)": 1.73}, "band_edges_from_the_vacuum_eV": {"r²SCAN+rVV10": {"highest_filled": -5.83, "lowest_empty": -4.53}, "HSE06-D3(BJ)": {"highest_filled": -6.12, "lowest_empty": -4.4}}, "dipole_e_Å": -0.88, "positions_Å": "Si71 7.64 3.82 19.22; Si75 7.64 7.71 19.22; Ge87 7.66 5.77 17.84; Si102 5.74 5.77 16.43; Si103 9.64 5.77 16.49"}, {"state": "Ge in the ninth atomic layer", "formula": "GeSi₂₂₃H₃₂Br₁₆", "forms_relaxed_by_dft": 1, "bonded_neighbours_Å": {"Ge139": "Si122 2.38, Si151 2.39, Si155 2.39, Si123 2.39"}, "loewdin_charges_e": {"Ge139": -0.08, "mean of all atoms": 0.04}, "gap_eV": {"r²SCAN+rVV10": 1.3, "HSE06-D3(BJ)": 1.72}, "band_edges_from_the_vacuum_eV": {"r²SCAN+rVV10": {"highest_filled": -5.83, "lowest_empty": -4.53}, "HSE06-D3(BJ)": {"highest_filled": -6.12, "lowest_empty": -4.4}}, "dipole_e_Å": -0.88, "positions_Å": "Si122 5.74 7.69 15.12; Si123 9.64 7.69 15.16; Ge139 7.70 7.69 13.76; Si151 7.69 5.74 12.38; Si155 7.69 9.64 12.38"}]}, "run_times": ["r²SCAN+rVV10 relaxation in our DFT code, with the learned potential PET-MAD choosing the steps, 8 runs (272 atoms): 98 to 341 s each on 16 vCPUs (AMD EPYC, Intel Xeon).", "r²SCAN+rVV10 single point in our DFT code, with a search for lower electronic states, 8 runs (272 atoms): 234 to 560 s each on 16 vCPUs (AMD EPYC, Intel Xeon, Intel Xeon 6975P-C).", "rev-vdW-DF2 single point in our DFT code, with a search for lower electronic states, 8 runs (272 atoms): 236 to 609 s each on 16 vCPUs (AMD EPYC, Intel Xeon).", "RPBE single point in our DFT code, with a search for lower electronic states, 8 runs (272 atoms): 136 to 296 s each on 16 vCPUs (AMD EPYC, Intel Xeon, Intel Xeon 6975P-C).", "HSE06-D3(BJ) single point in our DFT code, with a search for lower electronic states, 8 runs (272 atoms): 38 to 50 s each on one H100.", "ωB97M-V single point in our DFT code, with a search for lower electronic states, 8 runs (272 atoms): 150 to 158 s each on one H100.", "a run of our DFT code that needed more memory, 9 runs (272 atoms): 409 to 2,685 s each on 16 vCPUs (AMD EPYC, Intel Xeon)."]}